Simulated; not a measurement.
{"formula": "NiP2TeO9", "space_group": "Pnma", "property": "effective masses", "method": {"name": "r²SCAN+U without spin–orbit coupling or phonons, as the bare bands' conductivity masses, averaged over each edge's carriers at 300 K", "program": "The DFT code and BoltzTraP2 26.3.1"}, "notes": ["A carrier's mass is the harmonic mean over directions.", "The distance to the next band is the least at one k-point, among the states within 0.1 eV of the edge.", "The moments are held in their order, which a real crystal may have lost at 300 K. Another order, even of nearly the same energy, can halve or double a heavy mass.", "Values are capped at 50 mₑ. A heavier mass is only rough, and the interpolation's noise can make it far too light.", "These masses can depend strongly on the U, and with the same U two codes differed by a quarter in one of our tests. Real carriers in such a crystal may hop as small polarons, which are left out.", "Coordinates of k are in the reciprocal axes of the conventional cell.", "The remaining notes are on the crystal's structure and ground state.", "In our tests on oxides of divalent Mn or Ni, the gap in r²SCAN with a U was mostly too narrow, by up to 1.8 eV.", "r²SCAN+U can choose the wrong magnetic order, or give one to a crystal that really has none."], "caution": "Some of these results are doubtful; see the notes after them.", "values": {"electron_mass_mₑ": 0.99, "electron_masses_by_direction_mₑ": {"along b": 0.6, "along a": 1.3, "along c": 1.8}, "electron_density_of_states_mass_mₑ": 1.1, "effective_density_of_conduction_states_at_300_K_per_cm3": 2.8e+19, "conduction_bottom_at": "Γ", "distance_to_the_next_conduction_band_of_its_spin_eV": 0.1, "hole_mass_mₑ": 17, "hole_masses_by_direction_mₑ": {"along b": 8.0, "along c": 34, "along a": "over 50"}, "hole_density_of_states_mass_mₑ": 14, "effective_density_of_valence_states_at_300_K_per_cm3": 1.3e+21, "valence_top_at": "zone-boundary point k = (0.5, 0, 0.5)", "distance_to_the_next_valence_band_of_its_spin_eV": 0.0}, "structure": {"cell": {"a": 13.841, "b": 6.32, "c": 7.873}, "sites": [["Ni", "4a", 0, 0, 0], ["P", "4c", 0.0544, 0.25, 0.3419], ["P", "4c", 0.1925, 0.25, 0.9244], ["Te", "4c", 0.3797, 0.25, 0.8438], ["O", "4c", 0, 0.25, 0.1774], ["O", "4c", 0.2519, 0.25, 0.7446], ["O", "4c", 0.2931, 0.25, 0.0352], ["O", "4c", 0.4608, 0.25, 0.6615], ["O", "4c", 0.4894, 0.25, -0.0008], ["O", "8d", 0.1239, 0.0593, 0.3591], ["O", "8d", 0.1389, 0.048, 0.9497]], "relaxed_in": "r²SCAN+U (U = 2.4 eV on Ni)", "starting_structure": "a calculated one from the Materials Project"}, "ground_state": {"method": "r²SCAN+U", "program": "dft", "energy_above_hull_meV_per_atom": 67, "magnetic_order": "antiferromagnetic"}, "notes_on_the_results": {"notes": ["Holes, whose edge lies at the zone-boundary point k = (0.5, 0, 0.5): 7.95 mₑ along b, 33.6 along c and 58 along a, with a harmonic mean of 17.4. Their density-of-states mass, with all bands and valleys, is 14.2 mₑ. Two bands of one spin meet at the edge, to within 5 meV."], "on_the_method": {"known_error": "We have no test on magnets or on bands as narrow as its holes', whose masses depend strongly on the functional and the U, and whose real carriers often hop as small polarons."}}, "run_times": {"this_property": ["r²SCAN+U single point with band energies, 9 runs (52 atoms, 60 k-points, spin-polarised): from 82 s (bands at 1 k-point) to 9.9 min (bands at 160 k-points) on 16 vCPUs (Intel Xeon), summing to 39 min.", "BoltzTraP2, band interpolation and Boltzmann transport (52 atoms, 16 bands, 474 irreducible k-points): 12 s on 4 vCPUs (Intel Xeon).", "Together these used 11 vCPU-hours."]}}